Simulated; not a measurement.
{"formula": "Mo9Se11", "space_group": "P6_3/m", "property": "phonon spectrum", "method": {"name": "harmonic phonons by finite displacements in r²SCAN", "program": "The DFT code for the forces and phonopy 4.13 for the interpolation, with our own scripts for the force constants and sums", "known_error": "In our tests on crystals that r²SCAN makes metals without moments, the entropy at 298 K was typically 2% from the measured one and at worst 13% too low (13 crystals), the highest optical frequency at Γ, without any longitudinal shift, typically 4% and at worst 14% (14), and the zone's boundary wasn't tested."}, "notes": ["The force constants are from frozen waves at 4 distinct wavevectors, on a superlattice that is at least 19 Å across.", "The k-mesh stands for a supercell 38 Å across, and not the 48 or more that we aim at in a metal, to keep within our limits on one calculation's memory and time. The softest waves were calculated again with more k-points.", "The electrons are smeared by 0.15 eV, which weakens any anomaly that comes from the Fermi surface.", "The sums over the modes are given whether or not the crystal survives to each temperature, and leave out anharmonicity, thermal expansion and the electrons' part.", "The k-points can move a metal's low modes far: in our tests a denser mesh raised one by half in one metal, and made a large imaginary one real in another.", "An instability that the Fermi surface causes between the calculated wavevectors could be missed, as could a weak one to a uniform strain.", "The Debye temperature is that of a Debye spectrum with the same mean frequency, and can lie far from the usual one, which rests on the sound waves.", "The dispersion's lines are in the reciprocal axes of the conventional cell, and run from Γ up to the wave that doubles the primitive cell. A point with * is interpolated, which is least sure for the lowest branches, and can make a real mode imaginary. Only the lowest and the highest modes are listed, and … stands for the rest."], "structure": {"cell": {"a": 9.559, "c": 12.192}, "sites": [["Mo", "6h", 0.1789, 0.5007, 0.25], ["Mo", "12i", 0.1646, 0.6467, 0.0615], ["Se", "4f", "1/3", "2/3", 0.6031], ["Se", "6h", 0.0099, 0.6414, 0.25], ["Se", "12i", 0.0389, 0.3368, 0.0783]], "relaxed_in": "r²SCAN", "starting_structure": "a measured one from the Crystallography Open Database"}, "values": {"has_imaginary_modes": false, "highest_frequency_cm-1": 306, "optical_frequencies_at_gamma_cm-1": [40, 40, 54, 60, 60, 66, 69, 69, 70, 70, 71, 82, 82, 93, 93, 95, 95, 96, 96, 96, 102, 102, 106, 111, 114, 114, 116, 116, 117, 119, 119, 119, 122, 122, 126, 126, 128, 128, 133, 137, 139, 143, 143, 145, 145, 152, 152, 153, 153, 154, 156, 156, 160, 160, 162, 165, 174, 174, 178, 178, 178, 179, 179, 188, 188, 189, 189, 190, 193, 193, 195, 195, 196, 198, 199, 199, 201, 201, 208, 208, 209, 211, 211, 216, 217, 218, 218, 220, 229, 233, 234, 234, 236, 242, 242, 248, 248, 250, 251, 253, 253, 256, 260, 264, 266, 274, 274, 277, 277, 287, 292, 301, 303, 303, 304, 304, 304], "frequencies_at_zone_boundary_cm-1": {"M": [19, 33, 41, 46, 47, 47, 48, 53, 59, 62, 64, 68, 68, 72, 78, 78, 91, 92, 92, 94, 94, 95, 96, 100, 106, 108, 110, 111, 111, 112, 116, 117, 118, 119, 119, 126, 126, 127, 127, 129, 129, 134, 136, 137, 142, 143, 145, 148, 148, 151, 152, 154, 156, 156, 160, 162, 163, 168, 169, 170, 172, 176, 177, 177, 178, 179, 181, 186, 188, 188, 190, 191, 193, 194, 195, 196, 199, 199, 205, 206, 207, 207, 208, 208, 210, 210, 216, 218, 220, 220, 222, 223, 231, 234, 234, 237, 243, 245, 248, 250, 251, 251, 254, 255, 259, 260, 262, 264, 273, 277, 279, 279, 289, 290, 301, 302, 303, 303, 305, 306], "A": [26, 26, 26, 26, 51, 51, 64, 64, 64, 64, 64, 64, 82, 82, 82, 82, 94, 94, 94, 94, 98, 98, 98, 98, 99, 99, 113, 113, 113, 113, 114, 114, 121, 121, 121, 121, 122, 122, 128, 128, 128, 128, 138, 138, 147, 147, 147, 147, 152, 152, 154, 154, 154, 154, 160, 160, 163, 163, 163, 163, 174, 174, 180, 180, 180, 180, 189, 189, 189, 189, 191, 191, 193, 193, 193, 193, 199, 199, 201, 201, 201, 201, 215, 215, 216, 216, 216, 216, 218, 218, 221, 221, 234, 234, 238, 238, 238, 238, 250, 250, 250, 250, 251, 251, 259, 259, 265, 265, 276, 276, 276, 276, 292, 292, 300, 300, 304, 304, 304, 304], "L": [34, 34, 38, 38, 49, 49, 55, 55, 58, 58, 60, 60, 75, 75, 84, 84, 88, 88, 91, 91, 96, 96, 99, 99, 107, 107, 110, 110, 113, 113, 117, 117, 119, 119, 120, 120, 126, 126, 128, 128, 131, 131, 136, 136, 144, 144, 146, 146, 150, 150, 155, 155, 156, 156, 161, 161, 165, 165, 168, 168, 175, 175, 178, 178, 181, 181, 183, 183, 187, 187, 190, 190, 193, 193, 197, 197, 199, 199, 203, 203, 205, 205, 210, 210, 214, 214, 216, 216, 219, 219, 226, 226, 230, 230, 238, 238, 240, 240, 250, 250, 252, 252, 252, 252, 262, 262, 263, 263, 276, 276, 277, 277, 292, 292, 300, 300, 303, 303, 304, 304]}, "dispersion_cm-1": {"(ζ, 0, 0)": {"ζ = 0": [0, 0, 0, 40, 40, 54, 60, 60, 66, 69, 69, 70, 70, 71, 83, 83, 93, 93, 95, 95, 96, 96, 96, 102, 102, 106, "…", 292, 301, 303, 303, 303, 304, 304], "ζ = 1/4*": [13, 21, 26, 43, 45, 50, 55, 59, 62, 63, 67, 68, 72, 74, 76, "…", 302, 303, 303, 304, 305], "ζ = 1/2": [19, 33, 41, 46, 47, 47, 48, 53, 59, 62, 64, 68, 68, 72, 78, 78, "…", 302, 303, 303, 305, 305]}, "(ζ, ζ, 0)": {"ζ = 0": [0, 0, 0, 40, 40, 54, 60, 60, 66, 69, 69, 70, 70, 71, 83, 83, 93, 93, 95, 95, 96, 96, 96, 102, 102, 106, "…", 292, 301, 303, 303, 303, 304, 304], "ζ = 1/3*": [31, 38, 38, 41, 41, 50, 53, 60, 60, 62, 62, 62, 66, 74, 74, 85, 85, 89, 91, 92, 94, "…", 290, 290, 302, 302, 302, 304, 304, 306], "ζ = 1/2": [19, 33, 41, 46, 47, 47, 48, 53, 59, 62, 64, 68, 68, 72, 78, 78, "…", 302, 303, 303, 305, 305]}, "(0, 0, ζ)": {"ζ = 0": [0, 0, 0, 40, 40, 54, 60, 60, 66, 69, 69, 70, 70, 71, 83, 83, 93, 93, 95, 95, 96, 96, 96, 102, 102, 106, "…", 292, 301, 303, 303, 303, 304, 304], "ζ = 1/4*": [13, 13, 29, 36, 36, 55, 62, 62, 65, 67, 67, 69, 75, 75, 83, 83, 95, 95, 95, 95, 95, 95, 96, 100, 100, "…", 292, 300, 302, 303, 303, 304, 304], "ζ = 1/2": [26, 26, 26, 26, 51, 51, 64, 64, 64, 64, 64, 64, 82, 82, 82, 82, 94, 94, 94, 94, 98, 98, 98, 98, 99, 99, 113, 113, 113, 113, 114, 114, 121, 121, 121, 121, 122, 122, 128, 128, 128, 128, 138, 138, 147, 147, 147, 147, "…", 265, 265, 276, 276, 276, 276, 292, 292, 300, 300, 304, 304, 304, 304]}}, "density_of_states": {"bin_width_cm-1": 20, "percent_of_modes": [0, 2, 5, 5, 7, 9, 8, 9, 8, 11, 10, 5, 7, 6, 2, 5]}, "mean_frequency_cm-1": 170, "mean_frequency_by_element_cm-1": {"Mo": 190, "Se": 154}, "debye_temperature_of_the_mean_frequency_K": 326, "widest_gap_cm-1": 8, "branch_groups": [{"branches": 112, "range_cm-1": [0, 279], "kinetic_energy_percent": {"Se": 56, "Mo": 44}}, {"branches": 2, "range_cm-1": [287, 292], "kinetic_energy_percent": {"Se": 55, "Mo": 45}}, {"branches": 6, "range_cm-1": [300, 306], "kinetic_energy_percent": {"Mo": 68, "Se": 32}}], "zero_point_energy_meV_per_atom": 31.6, "vibrational_free_energy_meV_per_atom": {"50 K": 31, "100 K": 27, "200 K": 8, "298 K": -22, "600 K": -157, "1000 K": -395}, "vibrational_entropy_J_per_K_mol_atoms": {"50 K": 3.8, "100 K": 11.5, "200 K": 24.7, "298 K": 33.7, "600 K": 50.5, "1000 K": 63.2}, "isochoric_heat_capacity_J_per_K_mol_atoms": {"50 K": 7.0, "100 K": 15.5, "200 K": 21.7, "298 K": 23.4, "600 K": 24.5, "1000 K": 24.8}, "isochoric_specific_heat_at_298_K_J_per_g_K": 0.27, "mean_on_site_force_constant_N_per_m": {"Mo": 235, "Se": 130}, "rms_displacement_along_one_axis_at_298_K_Å": {"Mo": 0.089, "Se": 0.103}, "rms_displacement_along_one_axis_at_0_K_Å": {"Mo": 0.036, "Se": 0.043}, "rms_displacement_by_axis_at_298_K_Å": {"Mo": {"c": 0.08, "perpendicular to c": 0.093}, "Se": {"c": 0.094, "perpendicular to c": 0.107}}}, "ground_state": {"method": "r²SCAN", "program": "dft", "energy_above_hull_meV_per_atom": 52, "magnetic_order": "none"}, "notes_on_the_results": {"notes": ["The zone's boundary is listed only where a wave doubles the cell. The softest mode there has 51% of its kinetic energy on Se and 49% on Mo, and moves the atoms mostly perpendicular to c. Se moves furthest."]}, "run_times": {"this_property": ["r²SCAN single point, 140 runs: from 36 s (40 atoms, 4×4×4 k-mesh) to 18 min (80 atoms, 72 k-points) on 16 vCPUs, summing to 17 h.", "phonopy, phonon spectrum and thermal properties from given force constants (40 atoms): 4 s on 4 vCPUs (Intel Xeon).", "phonopy, phonon density of states from given force constants (40 atoms): 2 s on 4 vCPUs (Intel Xeon).", "phonopy, phonon dispersion from given force constants (40 atoms): 2 s on 4 vCPUs (Intel Xeon).", "Together these used 273 vCPU-hours."]}}